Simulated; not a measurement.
{"formula": "GeMoTe6", "space_group": "C2/m", "property": "band gap", "method": {"name": "HSE06, without phonons or spin–orbit coupling", "program": "dft", "known_error": "In our tests HSE06 left no gap in two magnets that are measured to have one of about 1 eV or more."}, "notes": ["The calculation keeps the crystal's symmetry, so it could miss a gap that needs orbitals or charges to order, or atoms to pair.", "Spin–orbit coupling, which is left out, can open a gap in a partly filled 4d or 5d shell.", "The remaining notes are on the crystal's structure and ground state.", "r²SCAN+rVV10 can give a metal moments that are too large, or that the real one lacks, and can choose the wrong order."], "caution": "The crystal's structure or ground state is in some doubt; see the notes after the results.", "structure": {"cell": {"a": 13.926, "b": 3.925, "c": 17.656, "beta": 107.09}, "sites": [["Ge", "4i", 0.2197, 0, 0.4072], ["Mo", "4i", 0.2265, 0, 0.2594], ["Te", "4i", 0.0772, 0, 0.1119], ["Te", "4i", 0.1323, 0, 0.6507], ["Te", "4i", 0.188, 0, 0.8198], ["Te", "4i", 0.3321, 0, 0.9814], ["Te", "4i", 0.3822, 0, 0.5433], ["Te", "4i", 0.4188, 0, 0.7438]], "relaxed_in": "r²SCAN+rVV10", "starting_structure": "a calculated one from the Open Quantum Materials Database"}, "values": {"band_gap_eV": 0.0}, "ground_state": {"method": "r²SCAN+rVV10", "program": "dft", "energy_above_hull_meV_per_atom": 67, "band_gap_eV": 0.0, "band_gap_with_spin_orbit_eV": 0.0, "magnetic_order": "ferromagnetic", "kind_of_order_is_decided_in_this_method": false}, "notes_on_the_results": {"notes": ["Neither spin has a gap at the Fermi level in HSE06.", "The remaining notes are on the crystal's structure and ground state.", "The magnetic order is undecided, since the lowest states are too close to rank with confidence."]}, "run_times": {"this_property": ["HSE06 single point with band energies (16 atoms, 40 k-points, bands at 12 k-points, spin-polarised): 59 s on 32 vCPUs (AMD EPYC).", "PBEsol+U single point, 5 runs (16 atoms, 12 k-points, spin-polarised): 10 to 15 s each on 4 vCPUs (AMD EPYC), summing to 58 s.", "PBEsol+U search for the lowest filling of the orbitals (16 atoms, 12 k-points, spin-polarised, light settings): 43 s on 4 vCPUs (AMD EPYC).", "HSE06 single point (16 atoms, 40 k-points, spin-polarised): 51 s on 32 vCPUs (AMD EPYC).", "Together these used 65 vCPU-minutes."]}}